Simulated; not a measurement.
{"formula": "FeSn2(BO3)2", "space_group": "C2/m", "property": "infrared spectrum", "method": {"name": "r²SCAN+U+rVV10 (U = 2.5 eV on Fe), from the harmonic vibrations at Γ and the Born charges, with those charges from Berry phases, and with the electronic permittivity in HSE06", "program": "dft", "known_error": "In our tests of r²SCAN on 200 measured infrared and Raman lines of 41 crystals, half of the frequencies were within 1.6% and nine in ten within 7%, soft ones worst, but no intensity was compared with a measurement; none of those tests was on a magnet."}, "notes": ["By symmetry, the optical modes are 9Ag + 6Bg, seen in Raman spectra alone; and 6Au + 9Bu, seen in infrared spectra alone.", "Only a few kinds of bond are examined in naming a mode's motion, so it may also stretch others.", "The magnetic order has less symmetry than the atoms, and the modes are averaged over its domains, so any splitting that it causes is left out.", "The lines are at their harmonic, transverse frequencies. Stability away from Γ wasn't calculated. Intensities are areas, averaged over directions and for a mole of the formula as it's written. A relative one has the largest as 100, and is null where symmetry forbids the line. Brackets give the direction of the field that is absorbed. Only the main shares of the kinetic energy are given.", "The values leave out spin–orbit coupling.", "The remaining notes are on the crystal's structure and ground state.", "In our tests on oxides, the gap in r²SCAN with a U missed measured ones by 0.5 eV on average, and was about as often too wide as too narrow.", "r²SCAN+U+rVV10 can choose the wrong magnetic order, or give one to a crystal that really has none."], "caution": "Some of these results are doubtful; see the notes after them.", "values": {"infrared_active_lines": 15, "strongest_line_cm-1": 1295, "its_intensity_km_per_mol": 3422, "total_intensity_km_per_mol": 8891, "highest_polar_longitudinal_frequency_cm-1": 1404, "lines": [{"frequency_cm-1": 80, "symmetry": "Bg", "relative_intensity": null, "raman_active": true, "kinetic_energy": "Sn 96%"}, {"frequency_cm-1": 81, "symmetry": "Ag", "relative_intensity": null, "raman_active": true, "kinetic_energy": "Sn 90%"}, {"frequency_cm-1": 118, "symmetry": "Au (∥ b)", "relative_intensity": 3, "raman_active": false, "kinetic_energy": "Sn 41%, O 33%, Fe 18%"}, {"frequency_cm-1": 153, "symmetry": "Ag", "relative_intensity": null, "raman_active": true, "kinetic_energy": "Sn 92%"}, {"frequency_cm-1": 160, "symmetry": "Bg", "relative_intensity": null, "raman_active": true, "kinetic_energy": "O 100%", "motion": "turns BO₃ groups"}, {"frequency_cm-1": 164, "symmetry": "Bu (⊥ b)", "relative_intensity": 5, "raman_active": false, "kinetic_energy": "Fe 50%, Sn 30%, O 17%"}, {"frequency_cm-1": 187, "symmetry": "Bu (⊥ b)", "relative_intensity": 7, "raman_active": false, "kinetic_energy": "Fe 44%, Sn 33%, O 18%"}, {"frequency_cm-1": 207, "symmetry": "Au (∥ b)", "relative_intensity": 11, "raman_active": false, "kinetic_energy": "Fe 59%, O 40%"}, {"frequency_cm-1": 220, "symmetry": "Bg", "relative_intensity": null, "raman_active": true, "kinetic_energy": "O 76%, B 22%", "motion": "shifts BO₃ groups"}, {"frequency_cm-1": 247, "symmetry": "Bu (⊥ b)", "relative_intensity": 10, "raman_active": false, "kinetic_energy": "Fe 54%, O 37%", "motion": "stretches Fe–O"}, {"frequency_cm-1": 250, "symmetry": "Au (∥ b)", "relative_intensity": 5, "raman_active": false, "kinetic_energy": "O 99%", "motion": "turns BO₃ groups"}, {"frequency_cm-1": 284, "symmetry": "Ag", "relative_intensity": null, "raman_active": true, "kinetic_energy": "O 82%, B 17%", "motion": "shifts BO₃ groups"}, {"frequency_cm-1": 285, "symmetry": "Bg", "relative_intensity": null, "raman_active": true, "kinetic_energy": "O 98%", "motion": "turns BO₃ groups"}, {"frequency_cm-1": 305, "symmetry": "Ag", "relative_intensity": null, "raman_active": true, "kinetic_energy": "O 84%", "motion": "stretches Sn–O"}, {"frequency_cm-1": 312, "symmetry": "Bu (⊥ b)", "relative_intensity": 34, "raman_active": false, "kinetic_energy": "O 57%, Fe 18%, Sn 17%", "motion": "shifts BO₃ groups"}, {"frequency_cm-1": 321, "symmetry": "Au (∥ b)", "relative_intensity": 9, "raman_active": false, "kinetic_energy": "O 87%", "motion": "turns BO₃ groups"}, {"frequency_cm-1": 387, "symmetry": "Bu (⊥ b)", "relative_intensity": 6, "raman_active": false, "kinetic_energy": "O 88%", "motion": "turns BO₃ groups"}, {"frequency_cm-1": 389, "symmetry": "Ag", "relative_intensity": null, "raman_active": true, "kinetic_energy": "O 84%"}, {"frequency_cm-1": 521, "symmetry": "Au (∥ b)", "relative_intensity": 5, "raman_active": false, "kinetic_energy": "O 92%", "motion": "bends BO₃ groups"}, {"frequency_cm-1": 550, "symmetry": "Bg", "relative_intensity": null, "raman_active": true, "kinetic_energy": "O 95%", "motion": "bends BO₃ groups"}, {"frequency_cm-1": 645, "symmetry": "Ag", "relative_intensity": null, "raman_active": true, "kinetic_energy": "O 93%", "motion": "bends BO₃ groups"}, {"frequency_cm-1": 675, "symmetry": "Bu (⊥ b)", "relative_intensity": 4, "raman_active": false, "kinetic_energy": "O 90%", "motion": "bends BO₃ groups"}, {"frequency_cm-1": 701, "symmetry": "Bu (⊥ b)", "relative_intensity": 17, "raman_active": false, "kinetic_energy": "B 77%, O 23%", "motion": "bends BO₃ groups"}, {"frequency_cm-1": 748, "symmetry": "Ag", "relative_intensity": null, "raman_active": true, "kinetic_energy": "B 81%, O 18%", "motion": "bends BO₃ groups"}, {"frequency_cm-1": 913, "symmetry": "Bu (⊥ b)", "relative_intensity": 1, "raman_active": false, "kinetic_energy": "O 99%", "motion": "stretches B–O symmetrically"}, {"frequency_cm-1": 921, "symmetry": "Ag", "relative_intensity": null, "raman_active": true, "kinetic_energy": "O 100%", "motion": "stretches B–O symmetrically"}, {"frequency_cm-1": 1158, "symmetry": "Bg", "relative_intensity": null, "raman_active": true, "kinetic_energy": "B 72%, O 28%", "motion": "stretches B–O antisymmetrically"}, {"frequency_cm-1": 1194, "symmetry": "Au (∥ b)", "relative_intensity": 42, "raman_active": false, "kinetic_energy": "B 73%, O 26%", "motion": "stretches B–O antisymmetrically"}, {"frequency_cm-1": 1261, "symmetry": "Ag", "relative_intensity": null, "raman_active": true, "kinetic_energy": "B 76%, O 23%", "motion": "stretches B–O antisymmetrically"}, {"frequency_cm-1": 1295, "symmetry": "Bu (⊥ b)", "relative_intensity": 100, "raman_active": false, "kinetic_energy": "B 76%, O 24%", "motion": "stretches B–O antisymmetrically"}]}, "structure": {"cell": {"a": 8.021, "b": 5.64, "c": 6.283, "beta": 96.93}, "sites": [["Fe", "2a", 0, 0, 0], ["Sn", "4i", 0.2901, 0, 0.6714], ["B", "4i", 0.3982, 0, 0.1517], ["O", "4i", 0.2568, 0, 0.0064], ["O", "8j", -0.0192, 0.2938, 0.2241]], "relaxed_in": "r²SCAN+U+rVV10 (U = 2.5 eV on Fe)", "starting_structure": "a calculated one from the Open Quantum Materials Database"}, "ground_state": {"method": "r²SCAN+U+rVV10", "program": "dft", "energy_above_hull_meV_per_atom": 152, "magnetic_order": "antiferromagnetic"}, "notes_on_the_results": {"notes": ["Those differ slightly, which adds to the error of any difference between the runs, and can by itself fail a check.", "The field's k-mesh was a little too coarse. So HSE06's response is corrected by half of the change that PBEsol+U shows from that mesh to a converged one, since HSE06's electronic permittivity changed by about that share in our tests. Uncorrected, the mean electronic permittivity is 4.43. In our tests HSE06's electronic permittivity was 5% below the measured one in MnO, and 7 to 25% below PBEsol+U's in four oxides.", "The Born charges, as means over directions and each element's atoms, are 2.53 for Fe, 2.97 for Sn, 1.96 for B and −2.07 for O. A line's dipole needn't follow from the mean Born charges, since their principal values run from 1.82 to 2.94 for Fe, from 2.31 to 3.68 for Sn, from 0.67 to 3.25 for B and from −3.37 to −0.96 for O.", "The remaining notes are on the crystal's structure and ground state.", "The crystal's relaxation moved far from the starting structure."]}, "run_times": {"this_property": ["r²SCAN+U+rVV10 finite-difference Γ-point phonons with their ground state (22 atoms, 60 k-points, spin-polarised): 12 min on 16 vCPUs (AMD EPYC).", "r²SCAN+U+rVV10 single point with Berry-phase polarisation, 34 runs (22 atoms, 96 k-points, spin-polarised): 17 to 60 s each on 16 vCPUs, summing to 29 min.", "HSE06 single point (22 atoms, 24 k-points, spin-polarised): 8.2 min on 16 vCPUs (AMD EPYC).", "HSE06 DFPT permittivity and Born charges with their ground state (22 atoms, 24 k-points, spin-polarised): 31 min on 32 vCPUs (AMD EPYC).", "PBEsol+U single point, 4 runs (22 atoms, spin-polarised): from 11 s (24 k-points, light settings) to 30 s (40 k-points) on 4 vCPUs (AMD EPYC), summing to 69 s.", "PBEsol+U single point (22 atoms, 140 k-points, spin-polarised): 18 s on 16 vCPUs (AMD EPYC).", "PBEsol+U search for the lowest filling of the orbitals, 2 runs (22 atoms, 12 k-points, spin-polarised, light settings): 7 to 13 s each on 4 vCPUs (AMD EPYC).", "PBEsol+U single point with band energies, 2 runs (22 atoms, 140 k-points, spin-polarised): 11 s (bands at 30 k-points) and 34 s (bands at 156 k-points) on 16 vCPUs (AMD EPYC).", "PBEsol+U DFPT permittivity and Born charges with their ground state (22 atoms, 24 k-points, spin-polarised): 1.8 min on 16 vCPUs (AMD EPYC).", "PBEsol+U DFPT permittivity and Born charges with their ground state (22 atoms, 60 k-points, further k-points of its own for the field's response, spin-polarised): 1.9 min on 16 vCPUs (AMD EPYC).", "Together these used 31 vCPU-hours."]}}